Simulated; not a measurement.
{"formula": "SrMgBr4", "space_group": "P2/m", "property": "spin–orbit splittings at the band edges", "method": {"name": "r²SCAN with spin–orbit coupling", "program": "dft", "known_error": "In our tests on 11 semiconductors with no atom heavier than tellurium, r²SCAN's split-off energies were typically 5% under the measured ones (in Carrier and Wei, arXiv:cond-mat/0403409), while its gaps are usually too narrow, and its spin splittings have had only one test against measurement (Sakano et al., arXiv:1205.3005)."}, "notes": ["The bands, and so the gap, were made self-consistent with spin–orbit coupling, with no atom moved.", "The crystal has an inversion, which with time reversal keeps every level twofold, so no band's spins are split.", "The remaining notes are on the crystal's structure and ground state.", "The gap of a halide in r²SCAN+rVV10 is typically 25 to 35% too narrow, by our tests."], "caution": "Some of these results are doubtful; see the notes after them.", "structure": {"cell": {"a": 6.253, "b": 4.112, "c": 7.341, "beta": 91.52}, "sites": [["Sr", "1a", 0, 0, 0], ["Mg", "1f", 0, 0.5, 0.5], ["Br", "2m", 0.237, 0, 0.3636], ["Br", "2n", 0.2563, 0.5, 0.801]], "relaxed_in": "r²SCAN+rVV10", "starting_structure": "a calculated one from the Alexandria database"}, "values": {"r²SCAN_gap_without_the_coupling_eV": 4.38, "r²SCAN_gap_with_the_coupling_eV": 4.29, "valence_top_at": "Γ", "conduction_bottom_at": "Γ", "valence_spin_splitting_meV": 0, "valence_spin_splitting_coefficient_α_eV_Å": 0, "conduction_spin_splitting_meV": 0, "conduction_spin_splitting_coefficient_α_eV_Å": 0}, "ground_state": {"method": "r²SCAN+rVV10", "program": "dft", "energy_above_hull_meV_per_atom": 76, "magnetic_order": "none"}, "notes_on_the_results": {"notes": ["Without the coupling, the valence edge at Γ has three levels within 408 meV. With it, the second pair of levels there lies 302 meV lower than the first, and the third 727 meV lower. The closest fit to one threefold level has a split-off energy of 503 meV. That doesn't count as a value, since levels so far apart may be unrelated, and fit by chance.", "Without the coupling, the conduction edge isn't a threefold level that lies clear of the other bands, so it gets no split-off energy."]}, "run_times": {"this_property": ["r²SCAN single point, 2 runs (6 atoms): 6 s (48 k-points) and 11 s (210 k-points) on 4 vCPUs (Intel Xeon).", "r²SCAN single point with band energies, 2 runs (6 atoms, 48 k-points): 5 s (bands at 5 k-points) and 9 s (bands at 117 k-points) on 4 vCPUs (Intel Xeon).", "r²SCAN+SOC single point with band energies (6 atoms, 48 k-points, with a search for the band edges over many further k-points): 9 s on 16 vCPUs (Intel Xeon).", "Together these used 4.5 vCPU-minutes."]}}